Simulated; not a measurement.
{"formula": "GeTa2O6", "space_group": "Cc", "property": "point defect", "of": {"defect": "F on O's site", "site": ["O", "4a", 0.4235, 0.4244, 0.0804]}, "method": {"name": "HSE06 supercell at one k-point, with the atoms held where r²SCAN left them after a search in PBEsol, and corrected for its size", "program": "VASP 6.6.1, with our DFT code for the band gap and the permittivities, and pydefect 0.10.1 for the correction"}, "notes": ["Only the nearest neighbours are listed, so longer bonds may be left out.", "In such a compound of Ta, HSE06's gap may be too wide as well as too narrow, and the levels' depths err with it.", "The remaining notes are on the crystal's structure and ground state.", "The gap in r²SCAN is typically 20 to 30% too narrow, by our tests."], "caution": "Some of these results are doubtful; see the notes after them.", "structure": {"cell": {"a": 16.9, "b": 4.856, "c": 5.547, "beta": 90.03}, "sites": [["Ge", "4a", 0, 0.1912, 0], ["Ta", "4a", 0.1637, 0.2474, 0.3718], ["Ta", "4a", 0.3268, 0.2544, 0.0341], ["O", "4a", 0.0618, 0.0775, 0.2991], ["O", "4a", 0.1348, 0.4578, 0.6354], ["O", "4a", 0.2103, 0.0627, 0.0495], ["O", "4a", 0.2738, 0.436, 0.3448], ["O", "4a", 0.3502, 0.044, 0.7607], ["O", "4a", 0.4235, 0.4244, 0.0804]], "relaxed_in": "r²SCAN", "starting_structure": "a guess, made by putting other elements into another crystal's structure, and relaxing or resizing it with learned potentials"}, "values": {"host_band_gap_eV": 3.3, "stable_charges": [1, 0], "further_charges_may_be_stable": true, "transition_levels": [{"charges": "+1/0", "above_valence_band_eV": null, "below_conduction_band_eV": null}]}, "ground_state": {"method": "r²SCAN", "program": "our DFT code", "energy_above_hull_meV_per_atom": 18, "magnetic_order": "none"}, "notes_on_the_results": {"notes": ["Charges from +1 to −1 were calculated, in a supercell of 72 atoms whose images lie 10.4 Å apart. There, at one mean-value k-point, away from Γ, VASP relaxed twelve defect structures with PBEsol, and then, with r²SCAN, the best at each charge that the defect held. A relaxation stops, often at its first step in the second functional, once it is predicted to gain under 4 meV more in the first or 8 meV in the second, and that gain is counted. One that runs out of steps may have up to 50 meV left. The size correction (after Kumagai and Oba) uses a static permittivity of 20 to 45 by axis. Of three sites it is on the one that is lowest at a charge of +1, by 0.01 and 0.15 eV in PBEsol. Its other charges were started only there, and on another site its levels may differ. Of the six sites that O has, only three were calculated.", "VASP then ran HSE06 on two of the defect's structures and on the perfect cell, with the atoms held. Those are the states that were stable in r²SCAN or might become so, and the hybrid hasn't tested any other charge. The valence-band top is the perfect cell's highest level, moved by r²SCAN's step from its k-point to the true top, and the gap of 3.3 eV is HSE06's by our DFT code. These values leave out spin–orbit coupling, which narrows the ground state's gap by 0.05 eV.", "As the Fermi level rises through the gap, the defect's charge goes from +1 to 0. (+1/0) isn't settled: at a charge of 0, the study in r²SCAN, with self-interaction taken out, traps its electron, and the hybrid binds it less than that study does, and by under 0.6 eV if at all, on a structure from that study. It isn't known whether the defect can turn negative.", "Counting from the valence-band top, the study from r²SCAN's energies, in the same gap, has (+1/0) at 2.85 eV. That study's energy at a charge of 0 isn't plain r²SCAN's, whose self-interaction tends to spread a carrier. The trapped electron's energy is taken from its orbital, as calculated in the same structure without that carrier.", "At a charge of +1, it has 1 Ta at 2.01 Å and 1 Ge at 2.12 Å, where O had 1 Ta at 1.85 Å and 1 Ge at 1.88 Å.", "With self-interaction taken out, the study in r²SCAN traps an electron 0.45 eV from the conduction-band bottom, at a charge of 0. Methods can differ by half an eV or more on such a carrier, even on one structure.", "At a charge of −1 the extra electrons spread widely from each of the search's usual starting structures that settled in PBEsol, whose conduction band lies too low. So four distorted starting structures were relaxed again at a k-point where that band lies 0.16 eV higher. None gave a settled structure with those electrons localised in the gap. A DX centre isn't ruled out.", "These further numbers aren't settled. A state at a charge of 0 isn't counted, since a carrier is bound less than in r²SCAN with its self-interaction taken out. If it is counted, then by HSE06's own states, at +1 and 0, (+1/0) lies 0.22 eV below the conduction-band bottom.", "No starting structure put a second electron into the first one's distortion, so a state with two may lie lower than any here, which would deepen its level or add one."], "on_the_method": {"known_error": "Twenty donors' levels were 0.13 eV from measured ones on average, but the eight deeper than 0.1 eV were 0.3 off and the worst 1.2."}}, "run_times": {"this_property": ["Our DFT code, r²SCAN single point (18 atoms, 36 k-points): 17 s on 4 vCPUs (Intel Xeon).", "Our DFT code, HSE06 single point with band energies (18 atoms, 36 k-points, bands at 3 k-points): 93 s on 16 vCPUs (Intel Xeon).", "Our DFT code, r²SCAN single point with band energies (18 atoms, 100 k-points, bands at 4 k-points): 64 s on 4 vCPUs (Intel Xeon).", "Our DFT code, r²SCAN DFPT Γ-point phonons, permittivity and Born charges with their ground state (18 atoms, 72 k-points, further k-points of its own for the field's response): 71 s on 16 vCPUs (AMD EPYC).", "pydefect, finite-size charge corrections, 15 runs: 2 to 3 s each on 4 vCPUs, summing to 34 s.", "Its runs, timed or not, include those on the perfect crystal, and the semilocal search for the defect's structures."]}}